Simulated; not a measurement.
{"formula": "Pd3Bi2S2", "space_group": "I2_13", "property": "Bader charges", "method": {"name": "r²SCAN, with Bader's analysis of the density", "program": "our DFT code", "known_error": "In our tests on over 100 crystals, our DFT code's and VASP's mean charges of an element differed by 0.01 e in the median, and by about 0.3 e at most, in perchlorates, where our DFT code's match a calculation with all the electrons."}, "notes": ["A Bader charge is not an oxidation state: in a salt it's usually smaller, and in an alloy it also counts how the atoms share the space.", "Our own script averages the atoms' charges, and gives any maximum of the density on a bond between two like atoms of a non-metal or metalloid to those atoms.", "Electrons between the atoms, as in an electride, count as an atom's unless the density has a maximum there.", "The values leave out spin–orbit coupling."], "values": {"mean_charges_e": {"Pd": -0.09, "Bi": 0.68, "S": -0.54}, "mean_basin_volumes_Å3": {"Pd": 18.1, "Bi": 25.1, "S": 21.6}}, "structure": {"cell": {"a": 8.389}, "sites": [["Pd", "12b", 0.2814, 0, 0.25], ["Bi", "8a", 0.005, 0.005, 0.005], ["S", "8a", 0.2774, 0.2774, 0.2774]], "relaxed_in": "r²SCAN", "starting_structure": "a calculated one from the Materials Project"}, "ground_state": {"method": "r²SCAN", "program": "our DFT code", "energy_above_hull_meV_per_atom": 0, "magnetic_order": "none"}, "run_times": {"this_property": ["Our DFT code, r²SCAN single point with Bader charges (14 atoms, 7×7×7 k-mesh): 23 s on 4 vCPUs (AMD EPYC)."]}}